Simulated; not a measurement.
{"material": "ZrO2 with Al on 6.25% of the cation sites, Ga on 6.25% of the cation sites and compensating vacancies on 3.12% of the O sites, stress-free", "series": ["ZrO2 with 2 X on cation sites, 2 Ga on cation sites and 2 anion vacancies, in a cell of 32 formula units, stress-free: the element X changes", "ZrO2 with 2 Al on cation sites, 2 X on cation sites and 2 anion vacancies, in a cell of 32 formula units, stress-free: the element X changes", "Fluorite oxides with 2 Al on cation sites, 2 Ga on cation sites and 2 anion vacancies, in a cell of 32 formula units, stress-free: the host changes", "ZrO2 with n Al on cation sites, n Ga on cation sites and n anion vacancies, in a cell of 32 formula units, stress-free: the number n changes"], "method": "Plane-wave PAW DFT in our DFT code, with static nuclei, in a neutral periodic cell of 32 formula units, Zr28Al2Ga2O62. Structures were searched with the learned potential PET-MAD, which also proposed the steps, and relaxed on r²SCAN+rVV10's forces at the k-point (¼, ¼, ¼). Values in r²SCAN, PBEsol and LDA are each relaxed again in that functional, on its own lattice, and HSE06's are single points on the r²SCAN+rVV10 structures. Energies, gaps and charges are taken on four k-points that include Γ, after a search for lower electronic states, which also tries spin in the main method, and in the others if the gap is narrow. A gap is between the last filled and the first empty level there, a defect's included. The smooth cutoff is centred at 570 eV, or 510 eV in HSE06. The cell's edges are free and its angles held. The polar phase's long axis is a, its polar and spacer layers alternate along b, and its polar axis is c. Space groups are those of the pure oxides. The starting state was tested for a plateau by relaxing its atoms further, towards 0.001 eV/Å, and then its cell if they moved, and any fall of over 0.5 meV per formula unit was kept. The reversed states and any minimum on a route weren't tested so. The cations are in one fixed quasi-random arrangement. Coordinations are Hoppe's effective ones, with their weighted bond lengths. The dopants' and vacancies' sites aren't searched again in the reversed state, so it can differ in energy. Uniform reversal is a climbing elastic band on which the rows of anions along c are held in step, as is the ions' net shift along a and b. The atoms are otherwise free. A barrier is its top over the starting state. That top wasn't tested for a second unstable direction, so a lower way may lie beside it. The polarisation is half the charge that a reversal moves along c, by Berry phases. Those phases, and the images' and the reversed state's energies, are at (¼, ¼, ¼). The steepest slope is the field along c at which the band's own path would run downhill throughout. Nothing is relaxed in a field, so it only estimates the intrinsic coercive field. Real films switch by nuclei and moving walls, at lower fields. The free path holds no atoms, and its barrier depends on the cell's size. It was searched with PET-MAD, on which its way between the saddles rests. The other methods have only the saddle that is highest in the main one.", "known_errors": ["The checks against measurements give mean differences, for r²SCAN+rVV10 unless another method is named. Our marks were set beforehand. A value's is in brackets, and changes between compositions or stresses have to be within 50% of their size, with 80% going the right way.", "The polarisation by the tetragonal route, against spontaneous ones inferred from Y-doped HfO2 films: 12% off on 3 values (mark 20%). This met our marks.", "That polarisation, against √3 times the remanent one of (111) HfO2 films with Ce, Y or Zr: 2.1 times as large on 5 values (mark 20%); the changes are 46% off; 2 of 2 go the right way. This missed our marks. A remanent value counts only the part of a film that is polar and switches.", "The steepest slope of a uniform reversal's energy against its polarisation, on the route where it's least, against the coercive fields along c of (111) HfO2 films with Ce, Y or Zr: 7.7 times as large on 5 values (mark 50%). This missed our marks. Films switch by nuclei and moving walls.", "Barriers have no measured values. Other dopants weren't checked, nor the effects of vacancies or strain.", "VASP's r²SCAN+rVV10 differs by 4% on 22 barriers (of 74 meV per formula unit on average).", "In undoped crystals, on 24 barriers (of 106 meV per formula unit on average), the differences from the RPA are 5% for r²SCAN+rVV10, 7% for r²SCAN, 5% for PBEsol, 9% for LDA and 12% for HSE06.", "The free path is searched twice, the second time harder, and the lower sound one is kept. ", "Our DFT code warns that the Berry phases' mesh is coarse, but 2×2×4 k-points changed 15 polarisations by 0.3% at most.", "Another quasi-random arrangement of the dopants changed 48 uniform barriers by 11% on average, and 37 meV per formula unit at most."], "doubts": ["Some of these results are doubtful; see the notes after them."], "starting_state": {"r²SCAN+rVV10": {"a_b_c_A": [5.261, 5.035, 5.068], "volume_per_cation_site_A3": 33.56, "by_element": {"Al": {"coordination": 4.9, "bond_A": 1.886, "bader_charge_e": 2.59}, "Zr": {"coordination": 6.3, "bond_A": 2.127, "bader_charge_e": 2.68}, "Ga": {"coordination": 5.3, "bond_A": 1.963, "bader_charge_e": 2.0}, "O": {"coordination": 3.1, "bond_A": 2.096, "bader_charge_e": -1.36}}, "mean_anion_shifts_from_fluorite_A": {"tetragonal_along_a": 0.38, "polar_along_c": 0.173, "antipolar_along_c": 0.212}}, "gap_eV": {"r²SCAN+rVV10": 4.32, "HSE06": 5.44}}, "uniform_reversal": {"by the tetragonal structure": {"motion": "The threefold oxygens go back through their fluorite sites, and the same layers end polar.", "no_band_to_a_reversed_state": "In r²SCAN+rVV10 the reversed state relaxed to a structure nearer to the tetragonal phase. It ended 0.30 Å rms from the pure tetragonal phase, with 2 atoms over 0.7 Å from its sites, and 14% of the way to the polar phase.", "r²SCAN+rVV10": {"tetragonal_minimum": "a distorted one, in which only 67% of the Hf and Zr that could have eight bonds keep them", "anions'_mean_travel_against_the_cations_A": 0.162, "effective_charge_of_an_anion_over_that_travel_e": -1.98, "images": {"charge_switched_uC_per_cm2": [0.0, 4.4, 8.7, 12.7, 18.4, 24.2, 29.6], "energy_meV_per_formula_unit": [0.0, 1.8, 4.7, 5.7, 3.3, -1.6, -4.5], "largest_force_left_eV_per_A": 0.03}}, "top": {"r²SCAN+rVV10": {"a_b_c_A": [5.24, 5.045, 5.077], "volume_per_cation_site_A3": 33.55, "by_element": {"Al": {"coordination": 4.4, "bond_A": 1.854, "bader_charge_e": 2.59}, "Zr": {"coordination": 6.2, "bond_A": 2.125, "bader_charge_e": 2.68}, "Ga": {"coordination": 4.9, "bond_A": 1.939, "bader_charge_e": 2.0}, "O": {"coordination": 3.0, "bond_A": 2.088, "bader_charge_e": -1.36}}, "mean_anion_shifts_from_fluorite_A": {"tetragonal_along_a": 0.35, "polar_along_c": 0.1, "antipolar_along_c": 0.135}}, "gap_eV": {"r²SCAN+rVV10": 4.27, "HSE06": 5.39}}}, "with the layers changing roles": {"motion": "The spacer layers turn polar as the polar ones turn into spacers. Halfway is the Pbcn structure, or the tetragonal one where the antipolar shift vanishes.", "no_band_to_a_reversed_state": "In r²SCAN+rVV10 the reversed state relaxed to a structure nearer to the tetragonal phase. It ended 0.30 Å rms from the pure tetragonal phase, with 2 atoms over 0.7 Å from its sites, and 14% of the way to the polar phase."}, "across the cation planes": {"motion": "The threefold oxygens go on through a plane of cations, by the Pbcm structure. That moves charge the opposite way to the other two routes.", "barrier_meV_per_formula_unit": {"r²SCAN+rVV10": 139.3, "r²SCAN": 147.9, "PBEsol": 135.0, "LDA": 132.1, "HSE06": 166.0}, "polarisation_uC_per_cm2": {"r²SCAN+rVV10": 78.6, "r²SCAN": 79.7, "PBEsol": 77.8, "LDA": 78.5}, "steepest_slope_as_a_field_there_and_back_MV_per_cm": {"r²SCAN+rVV10": [19.3, 11.8], "r²SCAN": [22.4, 12.9], "PBEsol": [19.4, 12.3], "LDA": [19.9, 12.3]}, "reversed_state's_energy_meV_per_formula_unit": {"r²SCAN+rVV10": 24.5, "r²SCAN": 23.8, "PBEsol": 21.6, "LDA": 23.3}, "r²SCAN+rVV10": {"anions'_mean_travel_against_the_cations_A": 0.848, "effective_charge_of_an_anion_over_that_travel_e": -2.0, "images": {"charge_switched_uC_per_cm2": [0.0, 2.4, 6.5, 12.0, 20.3, 29.7, 46.6, 67.5, 88.6, 112.6, 130.4, 145.9, 157.2], "energy_meV_per_formula_unit": [0.0, 0.8, 5.5, 18.2, 49.5, 84.8, 115.8, 132.3, 139.5, 117.4, 76.0, 39.9, 24.5], "largest_force_left_eV_per_A": 0.04}}, "top": {"r²SCAN+rVV10": {"a_b_c_A": [5.23, 4.959, 5.054], "volume_per_cation_site_A3": 32.77, "by_element": {"Al": {"coordination": 4.8, "bond_A": 1.883, "bader_charge_e": 2.58}, "Zr": {"coordination": 6.3, "bond_A": 2.13, "bader_charge_e": 2.67}, "Ga": {"coordination": 4.7, "bond_A": 1.966, "bader_charge_e": 1.98}, "O": {"coordination": 3.0, "bond_A": 2.089, "bader_charge_e": -1.35}}, "mean_anion_shifts_from_fluorite_A": {"tetragonal_along_a": 0.379, "polar_along_c": 0.647, "antipolar_along_c": 0.618}}, "gap_eV": {"r²SCAN+rVV10": 4.0, "HSE06": 5.12}}}}, "lowest_free_path_found": {"search": "PET-MAD relaxed 2 paths, towards 1 reversed state. The one that was kept, by its r²SCAN+rVV10 top, began as the route across the cation planes, taken by single rows of oxygen. It has 12 high summits in PET-MAD, of which r²SCAN+rVV10 refined 1.", "barrier_meV_per_formula_unit": {"r²SCAN+rVV10": 59.6, "r²SCAN": 66.0, "PBEsol": 54.6, "LDA": 48.6, "HSE06": 69.9}, "r²SCAN+rVV10": {"barrier_eV_per_cell": 1.91, "barrier_over_the_lowest_uniform_one": 0.43, "rows_of_oxygen_at_the_top": {"under a fifth of the way": 3, "on their way": 2, "over four fifths of the way": 3}}, "top": {"r²SCAN+rVV10": {"a_b_c_A": [5.188, 5.012, 5.093], "volume_per_cation_site_A3": 33.12, "by_element": {"Al": {"coordination": 5.2, "bond_A": 1.899, "bader_charge_e": 2.59}, "Zr": {"coordination": 6.6, "bond_A": 2.142, "bader_charge_e": 2.68}, "Ga": {"coordination": 4.6, "bond_A": 1.941, "bader_charge_e": 1.99}, "O": {"coordination": 3.2, "bond_A": 2.107, "bader_charge_e": -1.36}}, "mean_anion_shifts_from_fluorite_A": {"tetragonal_along_a": 0.304, "polar_along_c": 0.614, "antipolar_along_c": 0.605}}, "gap_eV": {"r²SCAN+rVV10": 4.03, "HSE06": 5.16}}}, "changes": {"from": "ZrO2, stress-free", "the barrier to uniform reversal across the cation planes, in meV per formula unit": {"r²SCAN+rVV10": 10.2, "r²SCAN": 5.5, "PBEsol": 0.2, "LDA": 1.4, "HSE06": 2.2, "methods_agree_on_the_sign": "too close to tell"}, "the barrier on the lowest free path found, in meV per formula unit": {"r²SCAN+rVV10": 17.4, "r²SCAN": 25.2, "PBEsol": 13.0, "LDA": 10.3, "HSE06": 29.0, "methods_agree_on_the_sign": "yes", "note": "The two paths lead to different reversed states, by different routes, which the methods can rank differently. The two paths differ in kind, as only one has its rows in step at its top."}, "the polarisation that reverses across the cation planes, in μC/cm²": {"r²SCAN+rVV10": 12.1, "r²SCAN": 11.9, "PBEsol": 11.6, "LDA": 12.4, "methods_agree_on_the_sign": "yes"}}, "r²SCAN+rVV10_structure_at_the_top_across_the_cation_planes": {"cell_A": [[10.461, 0.0, 0.0], [0.0, 9.918, 0.0], [0.0, 0.0, 10.108]], "fractional_positions": {"Al": "0.9927 0.0363 0.9658; 0.5302 0.4851 0.4088", "Zr": "0.0172 0.0049 0.4697; 0.9862 0.2336 0.2128; 0.9798 0.2401 0.7143; 0.0196 0.5073 0.9587; 0.0102 0.5084 0.4679; 0.9887 0.7372 0.2171; 0.9852 0.7431 0.7130; 0.2321 0.0101 0.2388; 0.2398 0.0247 0.7286; 0.2588 0.2420 0.9821; 0.2691 0.2526 0.4754; 0.2349 0.5185 0.7146; 0.2635 0.7178 0.9802; 0.2686 0.7380 0.4573; 0.5028 0.0116 0.9604; 0.5118 0.0135 0.4741; 0.4764 0.2430 0.2119; 0.4866 0.2551 0.7098; 0.5186 0.5144 0.9749; 0.4874 0.7371 0.2345; 0.7306 0.0140 0.2006; 0.7257 0.0051 0.7249; 0.7647 0.2430 0.9673; 0.7632 0.2319 0.4687; 0.7427 0.5111 0.2138; 0.7312 0.5168 0.7366; 0.7785 0.7539 0.9729; 0.7544 0.7271 0.4849", "Ga": "0.2257 0.5059 0.2501; 0.5041 0.7236 0.7189", "O": "0.1162 0.1160 0.0853; 0.1236 0.1562 0.3441; 0.1270 0.1487 0.5933; 0.1181 0.1326 0.8462; 0.0528 0.4169 0.2524; 0.1928 0.4330 0.4888; 0.0510 0.4269 0.7335; 0.2029 0.4262 0.9396; 0.1273 0.6268 0.1011; 0.1256 0.6441 0.3441; 0.1159 0.6462 0.5902; 0.1287 0.6573 0.8430; 0.0514 0.9193 0.2606; 0.2047 0.9277 0.4607; 0.0895 0.9078 0.6983; 0.3155 0.8966 0.9107; 0.3652 0.0937 0.0983; 0.3756 0.1095 0.3472; 0.3757 0.0963 0.5973; 0.3740 0.1370 0.8474; 0.2935 0.3325 0.2285; 0.4528 0.3384 0.4819; 0.3039 0.3295 0.6947; 0.4381 0.3300 0.0127; 0.3884 0.6163 0.0988; 0.3785 0.5809 0.3552; 0.3527 0.6733 0.6264; 0.3800 0.6110 0.8518; 0.2977 0.8194 0.2295; 0.4514 0.8277 0.4387; 0.6190 0.1533 0.0905; 0.6225 0.1313 0.3436; 0.6239 0.1495 0.5990; 0.6162 0.1485 0.8466; 0.5557 0.4264 0.2290; 0.6923 0.4147 0.4408; 0.5499 0.4289 0.7677; 0.7022 0.4316 0.9747; 0.6313 0.6515 0.0947; 0.6262 0.6409 0.3464; 0.6161 0.6303 0.5990; 0.6281 0.6614 0.8506; 0.5477 0.9174 0.1767; 0.6832 0.9127 0.5168; 0.5292 0.9089 0.7504; 0.6860 0.9293 0.9646; 0.8725 0.0949 0.0867; 0.8717 0.0987 0.3424; 0.8726 0.0898 0.5991; 0.8743 0.0979 0.8448; 0.8051 0.3188 0.1978; 0.9400 0.3197 0.4952; 0.7969 0.3235 0.7330; 0.9563 0.3171 0.9764; 0.8837 0.5993 0.0917; 0.8736 0.6093 0.3442; 0.8663 0.5910 0.5994; 0.8799 0.6065 0.8491; 0.8057 0.8276 0.1921; 0.9343 0.8222 0.4947; 0.8056 0.8232 0.7408; 0.9707 0.8545 0.9713"}}, "notes_on_the_results": {"doubts": ["The cell that is listed as the polar phase is strongly distorted, and lies 32% of the way to the tetragonal phase. The other energies count from it.", "On the route across the cation planes, in r²SCAN+rVV10, r²SCAN, PBEsol and LDA, an atom ends on another site than its own, as when it fills a vacancy. That hop is part of the route's energies and of the charge that it moves.", "The free path's top lies at 2.30 eV a cell in PET-MAD and 1.92 in r²SCAN+rVV10, where an atom has moved 0.67 Å from the path. So the search is a poor guide here, and it wasn't tested that this saddle still joins the two states."]}, "run_times": ["tighter r²SCAN+rVV10 relaxations of the phases in our DFT code, 11 runs (94 atoms): 62 to 126 s each on 8 vCPUs (AMD EPYC, Intel Xeon).", "one route's r²SCAN+rVV10 relaxations and elastic bands in our DFT code, with starts and steps from PET-MAD, 3 runs (94 atoms): 265 to 1,478 s each on 8 vCPUs (AMD EPYC).", "a search for paths with PET-MAD, and its r²SCAN+rVV10 saddles in our DFT code, 2 runs (94 atoms): 747 to 1,272 s each on 16 vCPUs (Intel Xeon).", "r²SCAN+rVV10 single points in our DFT code, with a search for lower electronic states and Bader charges (94 atoms): 1,101 s on 8 vCPUs (AMD EPYC).", "the phases, bands and saddle relaxed again in r²SCAN, in our DFT code, with steps from PET-MAD (94 atoms): 1,478 s on 8 vCPUs (Intel Xeon).", "tighter r²SCAN relaxations of the phases in our DFT code (94 atoms): 227 s on 8 vCPUs (Intel Xeon).", "r²SCAN single points in our DFT code, with a search for lower electronic states (94 atoms): 385 s on 8 vCPUs (AMD EPYC).", "the phases, bands and saddle relaxed again in PBEsol, in our DFT code, with steps from PET-MAD (94 atoms): 501 s on 8 vCPUs (AMD EPYC).", "tighter PBEsol relaxations of the phases in our DFT code (94 atoms): 102 s on 8 vCPUs (AMD EPYC).", "PBEsol single points in our DFT code, with a search for lower electronic states (94 atoms): 144 s on 8 vCPUs (Intel Xeon).", "the phases, bands and saddle relaxed again in LDA, in our DFT code, with steps from PET-MAD (94 atoms): 801 s on 8 vCPUs (AMD EPYC).", "tighter LDA relaxations of the phases in our DFT code (94 atoms): 160 s on 8 vCPUs (AMD EPYC).", "LDA single points in our DFT code, with a search for lower electronic states (94 atoms): 91 s on 8 vCPUs (AMD EPYC).", "HSE06 single points in our DFT code, with a search for lower electronic states (94 atoms): 2,080 s on 16 vCPUs (Intel Xeon).", "r²SCAN+rVV10 single points in our DFT code, with a search for lower electronic states and Berry phases (94 atoms): 1,056 s on 8 vCPUs (Intel Xeon).", "r²SCAN single points in our DFT code, with a search for lower electronic states and Berry phases (94 atoms): 926 s on 8 vCPUs (AMD EPYC 9755).", "PBEsol single points in our DFT code, with a search for lower electronic states and Berry phases (94 atoms): 163 s on 8 vCPUs (Intel Xeon).", "LDA single points in our DFT code, with a search for lower electronic states and Berry phases (94 atoms): 243 s on 8 vCPUs (Intel Xeon).", "r²SCAN+rVV10 single points in our DFT code, with a search for lower electronic states (94 atoms): 179 s on 8 vCPUs (AMD EPYC)."]}